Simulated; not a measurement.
{"material": "amorphous SiO₂/largely crystalline HfO₂ with an oxide layer of 50% La and 50% Ra", "family": "dipole layers between amorphous silica and largely crystalline hafnia", "design": {"dopant": "La", "codopant": "Ra", "share": 50}, "added_cations_1e14_per_cm2": {"La": 3.63, "Ra": 3.63}, "method": "Learned potentials made this structure. NEP89 quenched the two films, and PET-MAD relaxed them, and then, with every mass set to 25 u, melted the middle of the stack at 5000 K, held it at 3200 K for 4.5 ps, cooled it to 1400 K in 9 ps and then to 100 K, and relaxed it. r²SCAN at 500 eV (PAW, Γ point, dipole correction) then relaxed it for up to 12 steps, towards 0.12 eV/Å. Atoms tagged 0 stayed where the potentials put them, and those tagged 2 moved as one body. The undoped stacks' and crystalline oxides' values were calculated beforehand in the DFT code, with the same PAW files. A threshold shift is the vacuum step of a blank, which is the same stack with a layer of HfO₂, less this stack's.", "check_against_measurements": "This method missed its check: for six elements, differences between mean shifts were 0.32 V off, where 0.25 was allowed and predicting no change gives 0.44. That supports a large change's direction, and not its size. The other quantities are unchecked. No measured shift was compared for Ra.", "limits": "There is no silicon channel, gate metal or fixed charge, and the layer was put at the interface by hand. The potentials have no explicit long-range electrostatics. PET-MAD's energies favour large dipoles more than r²SCAN's do, so it probably exaggerates differences between layers. The slab's free faces can set its gap. The melt's height is fixed by an assumed volume for each oxide, which the added thickness mostly repeats.", "note": "This is one small glass. Its step scatters from glass to glass by 0.6 to 1.2 V, depending on the layer, so only the mean of many is a prediction. A state's shares are as the DFT code divides it among the atoms, and another division would give other shares.", "zero_of_the_shifts": "The blank only adds HfO₂ to HfO₂, which should shift nothing, yet its vacuum step lies 0.26 ± 0.05 V from that of the stack with no layer, for an unknown cause. So the zero of these shifts is unsure by about that much, and those from the blank were mostly more negative than the measured ones.", "threshold_shift_of_all_cells_V": {"mean": -1.103, "standard_error": 0.084, "cells": 127, "mean_from_the_stack_with_no_layer": -0.842}, "r2SCAN": {"vacuum_step_hafnia_less_silica_eV": -0.599, "slab_gap_eV": 4.113, "highest_filled_state_shares": {"O": 0.92, "Si": 0.0, "Hf": 0.02, "La": 0.02, "Ra": 0.03}, "lowest_empty_state_shares": {"O": 0.6, "Si": 0.04, "Hf": 0.05, "La": 0.07, "Ra": 0.24}, "threshold_shift_V": -0.198, "largest_force_left_eV_per_angstrom": 0.189, "dopants": {"La": {"effective_coordination_number": 5.11, "oxygen_bond_angstrom": 2.408, "share_of_its_oxygens_on_Si": 0.52, "share_of_its_oxygens_on_Hf": 0.48}, "Ra": {"effective_coordination_number": 5.2, "oxygen_bond_angstrom": 2.756, "share_of_its_oxygens_on_Si": 0.29, "share_of_its_oxygens_on_Hf": 0.71}}, "Si_O_Si_bridges": 43, "oxygens_on_one_Si": 10, "O_O_bonds": 0}, "structure_from_the_learned_potentials": {"cell_angstrom": [10.5, 10.5, 30.0], "elements": "O Si O O Si O O O Si O O O Si Si O O Si O O Si Si Si O O O O O O O Si Si O O Si O Si Si O Si O O O O O O O Si O O Si O Si O Si O Si O O O Si O O O Si O O Si Si O O O O O O Hf O O Hf O Hf O Hf O O Hf O O O O O O Hf O O Hf Hf O O Hf O Hf O O O O O O Hf Hf Hf O Hf O Hf Hf O Hf O O O O Hf O O O Hf Hf O O Hf O O O Hf O O Hf O O O Hf O O O La O O O O Ra La O Ra O O Ra O O La La Ra O", "tags": "111010011110011110000000011011011100110100001000111110100110100100001011222122221211212122112121111122112111112221121122112212211222121112221221111111111111111111", "positions_angstrom": [[10.225, 8.376, 12.503], [9.298, 9.671, 12.062], [5.926, 6.089, 9.286], [5.727, 4.44, 7.412], [2.96, 7.836, 13.817], [9.86, 3.636, 6.013], [4.069, 10.345, 7.751], [7.607, 7.784, 10.509], [3.304, 0.4, 13.288], [6.788, 3.77, 9.734], [2.185, 7.321, 15.11], [3.89, 1.062, 5.409], [5.192, 7.603, 6.197], [4.178, 2.697, 15.255], [1.022, 4.674, 10.14], [3.163, 5.797, 9.312], [1.54, 6.032, 9.362], [2.062, 2.992, 5.761], [9.553, 6.292, 6.171], [6.739, 4.906, 8.57], [4.602, 10.347, 6.206], [10.162, 10.208, 6.639], [0.714, 2.523, 7.949], [4.682, 3.587, 5.325], [3.867, 2.398, 7.667], [7.826, 9.689, 12.722], [2.112, 1.201, 12.587], [0.279, 1.008, 5.841], [8.906, 2.27, 9.241], [8.478, 8.633, 9.475], [3.622, 2.554, 6.048], [0.966, 7.233, 10.315], [5.004, 2.577, 11.969], [4.654, 1.384, 11.016], [6.201, 0.14, 6.374], [4.479, 6.776, 9.04], [0.683, 7.234, 11.914], [0.641, 1.402, 10.344], [4.22, 1.172, 8.693], [3.309, 1.455, 10.046], [7.399, 4.626, 5.437], [4.439, 8.884, 5.499], [8.222, 4.952, 7.884], [5.248, 6.187, 5.402], [5.571, 1.006, 9.682], [1.017, 6.368, 7.878], [5.783, 4.693, 5.82], [9.318, 7.638, 8.506], [0.158, 5.75, 12.364], [10.491, 4.442, 11.407], [2.189, 7.331, 12.488], [0.666, 1.549, 11.936], [10.089, 0.524, 12.584], [8.778, 4.847, 6.337], [4.468, 0.092, 12.114], [7.301, 9.563, 6.876], [8.658, 9.953, 6.098], [0.488, 3.144, 12.26], [3.886, 2.526, 16.854], [10.303, 7.266, 7.262], [7.743, 2.086, 11.642], [10.142, 0.188, 8.193], [4.367, 7.405, 7.567], [8.064, 3.024, 10.412], [7.586, 9.566, 8.479], [0.325, 8.695, 6.608], [10.347, 1.604, 8.96], [0.586, 2.57, 6.333], [8.99, 4.291, 10.922], [6.732, 8.081, 6.474], [9.333, 9.649, 10.442], [4.395, 7.854, 10.221], [8.763, 9.531, 22.661], [5.264, 6.808, 22.86], [1.764, 8.282, 24.246], [4.976, 8.011, 19.336], [3.505, 1.887, 24.67], [0.01, 0.446, 23.14], [5.257, 4.279, 22.663], [0.01, 5.695, 23.147], [0.189, 8.232, 20.762], [5.266, 8.282, 24.25], [10.448, 7.559, 17.299], [3.657, 6.284, 17.097], [7.011, 0.444, 23.147], [3.599, 5.544, 20.906], [7.009, 1.884, 24.675], [3.938, 2.767, 19.737], [0.014, 9.578, 24.613], [1.761, 6.808, 22.858], [6.925, 5.52, 21.053], [8.55, 4.28, 20.52], [1.76, 1.558, 22.854], [9.244, 2.537, 19.869], [8.758, 3.031, 24.251], [1.681, 9.681, 20.494], [8.829, 7.758, 19.241], [8.349, 5.3, 18.842], [7.596, 1.476, 19.304], [3.582, 10.379, 20.955], [1.758, 3.03, 24.247], [7.017, 9.578, 24.623], [10.289, 10.363, 16.582], [8.869, 2.347, 14.8], [3.513, 7.138, 24.67], [0.405, 3.215, 16.85], [1.961, 0.485, 18.917], [5.108, 4.166, 20.533], [8.759, 8.888, 17.261], [3.528, 6.519, 19.024], [0.01, 1.883, 24.671], [3.511, 5.695, 23.145], [8.762, 6.808, 22.859], [3.813, 1.164, 18.355], [9.628, 1.8, 16.481], [8.76, 1.561, 22.858], [0.191, 6.819, 19.298], [7.189, 7.406, 17.375], [3.516, 9.58, 24.621], [0.015, 7.136, 24.674], [7.908, 2.171, 17.449], [8.884, 9.268, 20.632], [5.269, 9.529, 22.665], [5.261, 1.557, 22.861], [6.774, 3.07, 20.206], [8.764, 8.282, 24.248], [7.01, 5.694, 23.148], [10.279, 5.421, 20.835], [1.652, 5.484, 18.695], [3.51, 0.444, 23.144], [7.001, 4.326, 24.624], [1.767, 9.529, 22.66], [5.724, 3.022, 14.914], [5.258, 3.032, 24.249], [7.182, 0.283, 21.026], [0.017, 0.234, 21.017], [5.466, 9.599, 20.531], [8.752, 4.281, 22.666], [7.015, 7.134, 24.675], [1.758, 4.279, 22.664], [6.932, 6.838, 19.363], [0.003, 4.326, 24.621], [3.506, 4.329, 24.621], [2.07, 8.076, 19.146], [7.211, 1.425, 13.702], [2.834, 9.49, 13.915], [8.613, 10.224, 18.816], [4.515, 7.443, 13.562], [5.4, 5.384, 18.924], [7.033, 4.538, 16.647], [1.718, 9.138, 16.804], [7.029, 8.288, 20.809], [5.426, 8.593, 16.017], [5.636, 0.472, 18.979], [3.723, 10.166, 17.047], [1.34, 3.106, 20.172], [7.657, 9.776, 15.928], [3.171, 3.841, 14.687], [1.846, 5.079, 16.308], [5.911, 8.464, 11.712], [3.762, 4.699, 12.235], [3.94, 1.224, 14.501]]}, "structure_after_r2SCAN": {"cell_angstrom": [10.5, 10.5, 30.0], "elements": "O Si O O Si O O O Si O O O Si Si O O Si O O Si Si Si O O O O O O O Si Si O O Si O Si Si O Si O O O O O O O Si O O Si O Si O Si O Si O O O Si O O O Si O O Si Si O O O O O O Hf O O Hf O Hf O Hf O O Hf O O O O O O Hf O O Hf Hf O O Hf O Hf O O O O O O Hf Hf Hf O Hf O Hf Hf O Hf O O O O Hf O O O Hf Hf O O Hf O O O Hf O O Hf O O O Hf O O O La O O O O Ra La O Ra O O Ra O O La La Ra O", "tags": "111010011110011110000000011011011100110100001000111110100110100100001011222122221211212122112121111122112111112221121122112212211222121112221221111111111111111111", "positions_angstrom": [[10.295, 8.362, 12.466], [9.377, 9.654, 12.058], [5.933, 6.103, 9.254], [5.727, 4.44, 7.412], [3.295, 8.275, 13.787], [9.86, 3.636, 6.013], [4.069, 10.345, 7.751], [7.55, 7.836, 10.498], [3.448, 0.836, 13.389], [6.864, 3.814, 9.755], [2.809, 7.629, 15.153], [3.89, 1.062, 5.409], [5.192, 7.603, 6.197], [4.836, 3.07, 15.186], [0.96, 4.704, 10.042], [3.192, 5.783, 9.29], [1.579, 6.038, 9.355], [2.062, 2.992, 5.761], [9.553, 6.292, 6.171], [6.739, 4.906, 8.57], [4.602, 10.347, 6.206], [10.162, 10.208, 6.639], [0.714, 2.523, 7.949], [4.682, 3.587, 5.325], [3.867, 2.398, 7.667], [7.94, 9.715, 12.774], [2.142, 1.303, 12.61], [0.279, 1.008, 5.841], [8.968, 2.327, 9.369], [8.485, 8.621, 9.48], [3.622, 2.554, 6.048], [1.164, 7.271, 10.344], [4.659, 3.094, 11.618], [4.552, 1.706, 10.967], [6.201, 0.14, 6.374], [4.479, 6.776, 9.04], [0.901, 7.319, 11.95], [0.691, 1.332, 10.307], [4.22, 1.172, 8.693], [3.253, 1.388, 9.987], [7.399, 4.626, 5.437], [4.439, 8.884, 5.499], [8.222, 4.952, 7.884], [5.248, 6.187, 5.402], [5.553, 1.132, 9.715], [1.017, 6.368, 7.878], [5.783, 4.693, 5.82], [9.318, 7.638, 8.506], [0.475, 5.79, 12.375], [10.568, 4.522, 11.404], [2.338, 7.712, 12.581], [0.738, 1.584, 11.884], [10.167, 0.532, 12.547], [8.778, 4.847, 6.337], [4.575, 0.566, 12.198], [7.301, 9.563, 6.876], [8.658, 9.953, 6.098], [0.477, 3.156, 12.159], [4.63, 3.071, 16.82], [10.303, 7.266, 7.262], [7.75, 2.212, 11.782], [10.142, 0.188, 8.193], [4.367, 7.405, 7.567], [8.115, 3.117, 10.538], [7.586, 9.566, 8.479], [0.325, 8.695, 6.608], [10.347, 1.604, 8.96], [0.586, 2.57, 6.333], [9.01, 4.435, 11.036], [6.732, 8.081, 6.474], [9.34, 9.64, 10.434], [4.432, 7.865, 10.213], [9.676, 10.073, 22.673], [6.176, 7.35, 22.873], [2.677, 8.825, 24.258], [5.862, 8.556, 19.406], [4.418, 2.429, 24.682], [0.923, 0.988, 23.152], [6.169, 4.821, 22.676], [0.923, 6.237, 23.159], [1.098, 8.797, 20.798], [6.178, 8.824, 24.263], [11.334, 8.165, 17.382], [4.606, 6.981, 17.104], [7.924, 0.986, 23.16], [4.515, 6.092, 20.942], [7.922, 2.426, 24.687], [4.871, 3.322, 19.657], [0.926, 10.12, 24.626], [2.674, 7.35, 22.87], [7.825, 6.081, 21.064], [9.427, 4.84, 20.47], [2.673, 2.101, 22.866], [10.133, 3.087, 19.831], [9.67, 3.573, 24.263], [2.588, 10.248, 20.514], [9.734, 8.227, 19.308], [9.089, 5.766, 18.774], [8.485, 2.025, 19.325], [4.485, 10.93, 20.994], [2.67, 3.572, 24.26], [7.929, 10.12, 24.636], [11.186, 10.884, 16.668], [9.899, 2.629, 14.83], [4.426, 7.68, 24.682], [1.364, 3.726, 16.909], [2.906, 0.983, 18.888], [5.993, 4.699, 20.538], [9.63, 9.42, 17.272], [4.443, 7.089, 19.046], [0.923, 2.425, 24.683], [4.424, 6.237, 23.157], [9.675, 7.351, 22.872], [4.718, 1.663, 18.297], [10.561, 2.321, 16.596], [9.673, 2.103, 22.87], [1.136, 7.389, 19.335], [8.048, 8.028, 17.404], [4.428, 10.122, 24.634], [0.927, 7.678, 24.687], [8.752, 2.671, 17.441], [9.776, 9.789, 20.645], [6.181, 10.071, 22.677], [6.174, 2.099, 22.873], [7.662, 3.601, 20.251], [9.677, 8.824, 24.26], [7.923, 6.236, 23.161], [11.155, 5.966, 20.801], [2.606, 6.05, 18.718], [4.423, 0.987, 23.156], [7.914, 4.868, 24.637], [2.68, 10.072, 22.673], [6.41, 2.931, 14.882], [6.17, 3.574, 24.262], [8.1, 0.829, 21.047], [0.932, 0.796, 21.023], [6.369, 10.16, 20.543], [9.665, 4.823, 22.679], [7.928, 7.676, 24.688], [2.671, 4.821, 22.676], [7.809, 7.387, 19.344], [0.916, 4.868, 24.633], [4.419, 4.872, 24.634], [2.988, 8.631, 19.204], [8.151, 1.512, 14.047], [3.134, 9.902, 14.094], [9.475, 10.739, 18.831], [4.828, 8.049, 13.299], [6.26, 5.906, 18.93], [7.505, 4.882, 16.727], [2.63, 9.661, 16.842], [7.929, 8.846, 20.806], [6.247, 8.92, 15.821], [6.528, 1.031, 19.005], [4.695, 10.688, 16.958], [2.255, 3.642, 20.198], [8.571, 10.261, 15.827], [4.181, 4.471, 14.691], [2.809, 5.522, 16.39], [5.94, 9.111, 11.374], [4.355, 5.428, 12.188], [3.982, 1.815, 14.514]]}, "run_times": ["melt and quench of 2 cells with the learned potential PET-MAD, 64 runs (162 atoms): 2,928 to 5,736 s each on 4 vCPUs (AMD EPYC, Intel Xeon).", "r²SCAN relaxation, 128 runs (162 atoms): 255 to 2,929 s each on 16 vCPUs (AMD EPYC, Intel Xeon).", "HSE06 single point, 4 runs (162 atoms): 498 to 577 s each on 16 vCPUs (AMD EPYC)."]}